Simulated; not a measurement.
{"formula": "La6Ag3Au", "space_group": "P2_1/m", "property": "orbital make-up of the electronic states", "method": {"name": "r²SCAN, with Löwdin's projections of the states", "program": "our DFT code", "known_error": "In our tests on 61 crystals, our DFT code and VASP agreed within 0.05 eV on a centre and 1 point on a share nine times in ten, but another choice of orbitals often changes a share by 10 to 60% of itself, and typically moves a centre by 0.1 eV, or by 0.3 for an early metal's d and 0.7 for a metal's p."}, "notes": ["Our DFT code projects the states on free atoms' orbitals, made orthogonal by Löwdin's method, and our own script averages over energy, so counts and shares are approximate.", "A shell's centre is the mean energy of the middle 80% of its filled states, over all its element's atoms, and its marks are the means around their 10% and 90% points. Its count includes its share of the bonds, so a formally empty shell has one too.", "Energies are from the Fermi level, and states are counted down to −12 eV, or −17 for La 5d. A shell may have gaps between its marks, so its centre is a mean and needn't be a level. Weight in a distant band can pull a mark far out, and the centre too.", "Densities of states are of both spins, and are converged to about 5%, except beside narrow peaks and in dips. Those at the Fermi level are averaged over about 0.1 eV, so beside a steep edge they take in its tail.", "The rest of the states lies in shells that aren't named, such as most elements' outer s, or in no orbital, as between the atoms. Most metals' empty p shells aren't projected on, so their neighbours' counts and shares take in part of that weight.", "The d shell of La is wide enough to take in part of the neighbours' states, so its weight in the filled states and at the Fermi level can be too high.", "The f shell of La is empty in the free atom, so its count is mixed in from other states, and its weight in the filled states and at the Fermi level depends much on the projection.", "These states are calculated without spin–orbit coupling, which would split Au 5d."], "values": {"filled_shells": {"La 5d": {"electrons_per_atom": 2.3, "centre_eV": -1.43, "lower_mark_eV": -4.6, "upper_mark_eV": -0.2}, "La 4f": {"electrons_per_atom": 0.1, "centre_eV": -1.46, "lower_mark_eV": -5.1, "upper_mark_eV": -0.1}, "Ag 4d": {"electrons_per_atom": 9.7, "centre_eV": -5.22, "lower_mark_eV": -5.6, "upper_mark_eV": -4.9}, "Au 5d": {"electrons_per_atom": 9.5, "centre_eV": -4.93, "lower_mark_eV": -5.1, "upper_mark_eV": -4.8}}, "states_at_the_fermi_level_per_eV_per_atom": 0.88, "mean_states_per_eV_per_atom_in_ranges_from_the_fermi_level": {"−1.5 to 0 eV": 0.85, "−0.3 to 0 eV": 0.82, "0 to 0.3 eV": 1.0, "0 to 1.5 eV": 1.46}, "shares_at_the_fermi_level_percent": {"La 5d": 71, "La 4f": 8, "Ag 4d": 2, "Au 5d": 1, "the rest": 18}, "states_at_the_fermi_level_per_eV_per_atom_of_its_element": {"La 5d": 1.04, "La 4f": 0.12, "Ag 4d": 0.06, "Au 5d": 0.072}}, "structure": {"cell": {"a": 9.621, "b": 5.147, "c": 12.53, "beta": 106.17}, "sites": [["La", "2e", 0.0352, 0.25, 0.1056], ["La", "2e", 0.1526, 0.25, 0.7275], ["La", "2e", 0.3962, 0.25, 0.3732], ["La", "2e", 0.6261, 0.25, 0.142], ["La", "2e", 0.6255, 0.25, 0.8686], ["La", "2e", 0.8004, 0.25, 0.4786], ["Ag", "2e", 0.0528, 0.25, 0.3577], ["Ag", "2e", 0.2817, 0.25, 0.9822], ["Ag", "2e", 0.8363, 0.25, 0.731], ["Au", "2e", 0.4113, 0.25, 0.6292]], "relaxed_in": "r²SCAN", "starting_structure": "a calculated one from the Alexandria database"}, "ground_state": {"method": "r²SCAN", "program": "our DFT code", "energy_above_hull_meV_per_atom": 27, "magnetic_order": "none"}, "notes_on_the_results": {"notes": ["Within 1.5 eV of the Fermi level the density of states, per eV and atom and averaged over about 0.1 eV, is highest (2.86) at the upper end of that range. Within 1.5 eV of the Fermi level it is lowest (0.55) at −1.35 eV."]}, "run_times": {"this_property": ["Our DFT code, r²SCAN single point with density of states (20 atoms, 84 k-points, 546-point k-mesh for the density of states): 6.2 min on 16 vCPUs (Intel Xeon)."]}}